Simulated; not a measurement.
{"series": "Capture at the levels of Zr_Al–H_i in wurtzite AlN", "what_changes": "the charge", "about": "These values are gathered from the members' own records, and the series may have further members that aren't given here. A pair of members is compared in the methods that have both. The methods disagree on it if two put it in opposite orders, each by more than any stated margin, and it's otherwise too close to tell if one is within that margin. Signs are counted likewise. A percentage is null where the mean size is within the margin. Agreement between methods doesn't show that they're right.", "quantities": [{"quantity": "the level above the valence band, in eV", "methods_and_checks": ["DFT, in supercells of 120 to 224 sites, with the screened hybrid HSE06, r²SCAN with 1/ε∞ of exact exchange (DD-r²SCAN), the middle-range hybrid HISS and plain r²SCAN. Each has its own band edges and its own curves, along the line between the two charges' minima. A small v is a vacancy. HSE06's levels passed their lab check, missing 55 measured ones, mostly in Si, Ge and GaN, by 0.13 eV on average (10% of the gap), while HISS's and r²SCAN's failed it. HSE06's differences within a host missed by 0.14 eV, nearly their own mean size, its only three in oxides were about 0.4 eV too shallow, and no gate oxide or silicon nitride was checked."], "members": [{"member": "(+1/0)", "note": "+1 is never the stable charge.", "HSE06": 1.34, "DD-r²SCAN": 1.79, "HISS": 1.67, "r²SCAN": 0.86}, {"member": "(0/-1)", "HSE06": 5.11, "DD-r²SCAN": 5.64, "HISS": 5.61, "r²SCAN": 4.58}], "agreement": {"margin": 0.03, "all methods": {"on_each_member's_sign": {"agree": 2, "disagree": 0}, "on_each_pair's_order": {"disagree": 0}}, "DD-r²SCAN against HSE06": {"on_each_member's_sign": {"agree": 2, "disagree": 0}, "on_each_pair's_order": {"disagree": 0}, "mean_difference": 0.49, "mean_absolute_difference_as_percent_of_the_mean_size": 15.2, "mean_absolute_difference_in_changes_between_members_as_percent_of_their_mean_size": 2.1}, "HISS against HSE06": {"on_each_member's_sign": {"agree": 2, "disagree": 0}, "on_each_pair's_order": {"disagree": 0}, "mean_difference": 0.415, "mean_absolute_difference_as_percent_of_the_mean_size": 12.9, "mean_absolute_difference_in_changes_between_members_as_percent_of_their_mean_size": 4.5}, "r²SCAN against HSE06": {"on_each_member's_sign": {"agree": 2, "disagree": 0}, "on_each_pair's_order": {"disagree": 0}, "mean_difference": -0.505, "mean_absolute_difference_as_percent_of_the_mean_size": 15.7, "mean_absolute_difference_in_changes_between_members_as_percent_of_their_mean_size": 1.3}}}, {"quantity": "the mean of the two charges' relaxation energies, in eV", "methods_and_checks": ["DFT, in supercells of 120 to 224 sites, with the screened hybrid HSE06, r²SCAN with 1/ε∞ of exact exchange (DD-r²SCAN), the middle-range hybrid HISS and plain r²SCAN. Each has its own band edges and its own curves, along the line between the two charges' minima. A small v is a vacancy. These missed their lab check: 20 in HSE06, mostly in GaN, were too large by 0.17 eV on average (53% of their mean), as an offset and not a factor, though changes within a host were good to 28%."], "members": [{"member": "(+1/0)", "note": "+1 is never the stable charge.", "HSE06": 1.12, "DD-r²SCAN": 1.22, "HISS": 1.29, "r²SCAN": 0.97}, {"member": "(0/-1)", "HSE06": 0.75, "DD-r²SCAN": 0.79, "HISS": 0.8, "r²SCAN": 0.74}], "agreement": {"margin": 0.03, "all methods": {"on_each_member's_sign": {"agree": 2, "disagree": 0}, "on_each_pair's_order": {"disagree": 0}}, "DD-r²SCAN against HSE06": {"on_each_member's_sign": {"agree": 2, "disagree": 0}, "on_each_pair's_order": {"disagree": 0}, "mean_difference": 0.07, "mean_absolute_difference_as_percent_of_the_mean_size": 7.5, "mean_absolute_difference_in_changes_between_members_as_percent_of_their_mean_size": 16.2}, "HISS against HSE06": {"on_each_member's_sign": {"agree": 2, "disagree": 0}, "on_each_pair's_order": {"disagree": 0}, "mean_difference": 0.11, "mean_absolute_difference_as_percent_of_the_mean_size": 11.8, "mean_absolute_difference_in_changes_between_members_as_percent_of_their_mean_size": 32.4}, "r²SCAN against HSE06": {"on_each_member's_sign": {"agree": 2, "disagree": 0}, "on_each_pair's_order": {"disagree": 0}, "mean_difference": -0.08, "mean_absolute_difference_as_percent_of_the_mean_size": 8.6, "mean_absolute_difference_in_changes_between_members_as_percent_of_their_mean_size": 37.8}}}, {"quantity": "the classical barrier to capturing an electron, in eV, where the level is in the gap and the curves give one under 2.5", "methods_and_checks": ["DFT, in supercells of 120 to 224 sites, with the screened hybrid HSE06, r²SCAN with 1/ε∞ of exact exchange (DD-r²SCAN), the middle-range hybrid HISS and plain r²SCAN. Each has its own band edges and its own curves, along the line between the two charges' minima. A small v is a vacancy. These missed their lab check: half of 16 in HSE06 were 0.12 to 2.3 eV where the measured activation energy is under 0.09, so a high one doesn't show that the real capture is slow."], "members": [{"member": "(+1/0)", "note": "+1 is never the stable charge."}, {"member": "(0/-1)", "note": "DD-r²SCAN's and HISS's rest on an extended curve.", "HSE06": 0.02, "DD-r²SCAN": 0.02, "HISS": 0.02, "r²SCAN": 0.06}]}]}